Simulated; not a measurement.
{"formula": "Zr2V2Co15", "space_group": "R-3m", "property": "relaxed structure and formation energy", "method": {"name": "r²SCAN", "program": "dft", "known_error": "On magnetic metals in our tests, it missed measured formation enthalpies by 0.08 eV per atom and volumes by 2% on average. Its competing phases and elements may have used any of our builds. Put on one zero, their energies agreed within 0.13 meV per atom in nine of ten, but about one magnetic run in fifty ended in another state."}, "notes": ["A learned potential took the relaxation's first steps, and DFT finished it. No distortion of lower symmetry was looked for, except any that an order of spins or orbitals brings, so the crystal may be unstable against one.", "The hull is built from a list of measured and predicted phases of these elements, in the same method. Most of those were relaxed by a learned potential and then loosely by DFT, which in a few left the potential's cell as it was.", "In our tests the cohesive energies of 22 transition metals missed by 0.4 eV per atom on average, and a compound carries its elements' errors in proportion.", "The states at the Fermi level are averaged over about 0.1 eV.", "A label such as Co1 counts that element's sites, in the structure's order.", "The formation energy is relative to ω-Zr (lower in r²SCAN than its usual form), bcc V and ferromagnetic fcc Co (lower in r²SCAN than its usual form).", "Our list of phases has no other structure of this formula, so none was compared.", "r²SCAN puts the magnetic metals Cr, Fe and Co too low in energy beside many of their compounds, so one that has been made can seem unstable, most of all where that element is among its competing phases. In our tests, the formation energies of CoSb, Co₂P, Zr₂Co, HfCo₂, FeGe, FeSi and Cr₃Si lay about 0.1 to 0.2 eV per atom above measured ones, but those of Pt's alloys with Cr or Fe (CrPt₃, FePt, FePt₃ and Fe₃Pt) lay about as far below.", "r²SCAN can give a metal moments that are too large, or that the real one lacks, and can choose the wrong order."], "structure": {"cell": {"a": 8.17, "c": 12.023}, "sites": [["Zr", "6c", 0, 0, 0.3479], ["V", "6c", 0, 0, 0.0954], ["Co", "9d", 0.5, 0, 0.5], ["Co", "18f", 0.2974, 0, 0], ["Co", "18h", 0.1637, 0.8363, 0.4846]], "relaxed_in": "r²SCAN", "before_relaxation": {"source": "a calculated one from the Alexandria database", "space_group": "R-3m", "cell": {"a": 8.188, "c": 12.063}, "sites": [["Zr", "6c", 0, 0, 0.346], ["V", "6c", 0, 0, 0.0975], ["Co", "9d", 0.5, 0, 0.5], ["Co", "18f", 0.2981, 0, 0], ["Co", "18h", 0.1649, 0.8351, 0.4855]]}}, "values": {"formation_energy_eV_per_atom": -0.083, "energy_above_hull_meV_per_atom": 49, "cohesive_energy_eV_per_atom": 4.91, "band_gap_eV": 0.0, "states_at_fermi_level_per_eV_per_atom": 0.81, "unenhanced_sommerfeld_coefficient_mJ_per_K2_per_mol_of_atoms": 1.9, "density_g_per_cm3": 8.37, "volume_Å3_per_atom": 12.19, "magnetic_order": "ferrimagnetic", "kind_of_order_is_decided_in_this_method": true, "net_moment_μB_per_formula_unit": 21.38, "dimensions_of_bonding": 3, "is_polar": false, "nearest_neighbours_Å": {"V–V": 2.29, "Co–Co": 2.35, "Zr–Co": 2.84}, "neighbours": {"Zr": "18 Co at 2.84 to 3.21 Å, 1 V at 3.04 Å and 1 Zr at 3.66 Å", "V": "1 V at 2.29 Å, 12 Co (3 at 2.51, 3 at 2.62 and 6 at 2.69 Å) and 1 Zr at 3.04 Å", "Co1": "8 Co (4 at 2.36 and 4 at 2.39 Å), 2 V at 2.51 Å and 2 Zr at 3.21 Å [icosahedron]", "Co2": "8 Co at 2.36 to 2.52 Å, 2 V at 2.69 Å and 2 Zr at 2.89 Å", "Co3": "8 Co at 2.35 to 2.52 Å, 1 V at 2.62 Å and 3 Zr (1 at 2.84, 1 at 3.07 and 1 at 3.12 Å) [distorted icosahedron]"}, "lowest_mixture_of_other_formulas": [{"formula": "Zr6Co23", "space_group": "Fm-3m", "share_of_atoms": 0.509, "formation_energy_eV_per_atom": -0.195, "structure_is_from": "the Materials Project"}, {"formula": "Co", "share_of_atoms": 0.281}, {"formula": "VCo", "space_group": "Pm-3m", "share_of_atoms": 0.21, "formation_energy_eV_per_atom": -0.155, "structure_is_from": "the Materials Project"}], "energy_above_that_mixture_meV_per_atom": 49}, "run_times": {"relaxation_and_ground_state": ["The learned potential PET-OMat, first guess at the structure, which DFT may not use (19 atoms): 12 s on 4 vCPUs (AMD EPYC).", "r²SCAN single point (19 atoms, 50 k-points, spin-polarised): 66 s on 4 vCPUs (Intel Xeon).", "r²SCAN single point (19 atoms, 200 k-points, spin-polarised, light settings): 32 s on 16 vCPUs (Intel Xeon).", "r²SCAN relaxation, 4 runs (spin-polarised): from 19 s (19 atoms, 175 k-points, 7 steps) to 2.1 min (38 atoms, 108 k-points, 7 steps) on 16 vCPUs, summing to 3.8 min.", "r²SCAN single point (19 atoms, 200 k-points, light settings): 24 s on 4 vCPUs (Intel Xeon).", "r²SCAN single point, 14 runs (spin-polarised): from 15 s to 5.5 min (both of those: 19 atoms, 200 k-points, light settings) on 16 vCPUs (Intel Xeon), summing to 19 min.", "r²SCAN single point with band energies (19 atoms, 400 k-points, bands at 110 k-points, spin-polarised): 69 s on 16 vCPUs (Intel Xeon).", "Together these used 6.6 vCPU-hours."]}}